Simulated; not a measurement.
{"title": "Diffusion of Mo through HfN, by Hf vacancies", "series": ["Guests in HfN, on the Hf site", "Mo in conducting nitrides, on a metal's site"], "method": "Plane-wave PAW DFT in our DFT code, in a neutral periodic cell of the ideal crystal, of fixed size, at 0 K, with no zero-point energy or spin–orbit coupling. The learned potential PET-OMat-S 1.0 proposed starting structures, and gives none of the values. r²SCAN relaxed them with quicker settings: a 2×2×2 k-mesh, a smearing of 0.2 eV, coarser grids, larger cores for a host's late metals, and plane waves that fade out around 390 eV. r²SCAN's energies are single points at those structures, on a 6×6×6 mesh (interpolated from a coarser one) with that cutoff at 510 eV and a search for lower electronic and magnetic states, and are extrapolated from a smearing of 0.1 eV to none. PBEsol, RPBE and optB86b-vdW gave single points on the coarse mesh, with spin only where r²SCAN has moments and with those structures stretched to each one's own lattice, and take r²SCAN's correction for the mesh. ", "search": "The potential found 3 forms and tried 32 paths between them. r²SCAN then made 4 relaxations, screened the saddles that could matter by single points, and made 2 climbing-image elastic bands, from bent starts. No saddle's vibrations were calculated. The search allows one vacancy, within 5.8 Å of the guest, and at most one host atom on a wrong site, so it leaves out clusters of vacancies. This is diffusion through the perfect lattice, while in a real film grain boundaries are often much faster.", "definitions": "The migration barrier is the highest saddle of the lowest path found on which the guest can travel without end, over the defect's lowest form. The pair has to travel as a whole, so the vacancy must also get round the guest, or leave it and come back. A binding energy is positive where the two attract. The activation energies are the highest saddle over the lone guest on its site, with and without the cost of making the vacancy, and hold at low temperature while few guests are paired. But where a vacancy costs less than the binding energy, most guests on these sites are paired in equilibrium, so the one with equilibrium vacancies counts from the pair, and equals the migration barrier. Clusters aren't allowed for. A guest that prefers another sort of site has to pay that difference too. A removed host atom goes to a reservoir at either of two limits. Each is where the host meets that pure element (hexagonal close-packed Hf; N₂ gas) or, if that comes first, where the other element's vacancies cost nothing. Each method has its own limits, which are named as in r²SCAN. These are outer bounds, which ignore antisites, the host's other compounds and any that the guest would form. A relaxation volume is by how much the defect would swell a free crystal, and directions are on the conventional cell's three axes.", "known_errors": "Against measurements, the main method's activation energies with equilibrium vacancies, taken at a pure element's chemical potential or midway between the two and not at these records' narrower limits, were 51% off on average (2.25 eV, and at worst 101% too high, for Mo in MoSi₂) for 10 cases in TiC, ZrC, NbC, NiAl, MoSi₂, TiSi₂, CoSi₂ and TiN, and 9 were too high. That misses our mark for the values. The other functionals erred alike. The cell's size and the search's limits explain a part. The rest, which wasn't tested, is probably that real samples are off stoichiometry, and diffuse by clusters of defects or along boundaries. So diffusion in a real film may be many decades faster. The barrier wasn't checked apart from the other terms. In tests, a final mesh 1.6 times as dense moved 9 barriers by 0.01 eV on average (0.4% of their size, and 0.03 eV at most), and 21 vacancies' formation energies by 0.03 eV on average (1.4% of their size, and 0.13 eV at most). Cells of twice the size moved 14 barriers by 0.09 eV on average (3.0% of their size, and 0.39 eV at most), and 12 vacancies' formation energies by 0.07 eV on average (2.3% of their size, and 0.29 eV at most). VASP in our DFT code's place moved 7 barriers by 0.01 eV on average (0.3% of their size, and 0.02 eV at most), and 4 vacancies' formation energies by 0.01 eV on average (0.3% of their size, and 0.02 eV at most). The search can miss a lower path or form. Of 53 routes that a test searched again, twice as hard and with other potentials, 4 ended with a saddle or a resting form over 0.1 eV lower, and 2 with one that much higher, by up to 23% of the barrier. Binding energies are less sure in proportion. The denser mesh moved 7 of them by 0.03 eV on average (9% of their size, and 0.06 eV at most), and the larger cells moved 10 by 0.04 eV (10%, and 0.14 eV at most).", "host": {"name": "HfN", "structure": "rock salt", "space_group": "Fm-3m (225)", "r²SCAN lattice constants, Å": [4.526, 4.526, 4.526], "r²SCAN bulk modulus, GPa": 282, "supercell": "128 sites, at least 12.8 Å from their images", "formation energy, eV per atom": {"r²SCAN": -1.88, "PBEsol": -1.88, "RPBE": -1.46, "optB86b-vdW": -1.88}, "r²SCAN mean Bader charges, e": {"Hf": 2.02, "N": -2.02}, "r²SCAN chemical potentials, in eV from the pure elements'": {"Hf-rich (where N vacancies cost nothing)": {"Hf": -0.43, "N": -3.33}, "N-rich (where Hf vacancies cost nothing)": {"Hf": -1.31, "N": -2.44}}}, "values": {"migration barrier, eV": {"r²SCAN": 4.06, "PBEsol": 4.54, "RPBE": 3.86, "optB86b-vdW": 4.35}, "vacancy's formation energy, eV": {"against pure Hf": {"r²SCAN": 1.31, "PBEsol": 2.24, "RPBE": 1.14, "optB86b-vdW": 1.97}, "Hf-rich (where N vacancies cost nothing)": {"r²SCAN": 0.89, "PBEsol": 1.9, "RPBE": 0.77, "optB86b-vdW": 1.66}, "N-rich (where Hf vacancies cost nothing)": {"r²SCAN": 0.0, "PBEsol": 0.0, "RPBE": 0.0, "optB86b-vdW": 0.0}}, "activation energy with equilibrium vacancies, eV": {"Hf-rich (where N vacancies cost nothing)": {"r²SCAN": 4.85, "PBEsol": 6.3, "RPBE": 4.5, "optB86b-vdW": 5.88}, "N-rich (where Hf vacancies cost nothing)": {"r²SCAN": 4.06, "PBEsol": 4.54, "RPBE": 3.86, "optB86b-vdW": 4.35}}, "binding energy of the lowest pair, eV": {"r²SCAN": 0.1, "PBEsol": 0.14, "RPBE": 0.13, "optB86b-vdW": 0.13}, "activation energy at a fixed concentration of vacancies, eV": {"r²SCAN": 3.97, "PBEsol": 4.4, "RPBE": 3.73, "optB86b-vdW": 4.22}, "r²SCAN binding energy of a pair 5.54 Å apart, partly with the quicker settings, eV": -0.13, "the path's highest hop that moves the guest": {"in which": "the guest moves 3.19 Å", "its top over the lowest pair, eV": {"r²SCAN": 4.06, "PBEsol": 4.54, "RPBE": 3.86, "optB86b-vdW": 4.35}}, "directions": "That barrier is for travel in all three dimensions.", "agreement": "r²SCAN, PBEsol, RPBE and optB86b-vdW put the migration barrier from 3.86 to 4.54 eV, a spread of 17% of r²SCAN's value."}, "rates": {"about": "Each is log₁₀ of a rate in s⁻¹, as ν exp(−E/kT) with that functional's energy. ν is 4.3 THz, the frequency in a sine-shaped well of the limiting hop's r²SCAN height, length and mass. That leaves out the entropy and the number of equivalent hops, which can add two or more decades, and an error of 0.1 eV is 0.75 decades at 400 °C.", "one pair's passages over the highest saddle": {"100 °C": {"r²SCAN": -42.2, "PBEsol": -48.7, "RPBE": -39.4, "optB86b-vdW": -46.1}, "400 °C": {"r²SCAN": -17.8, "PBEsol": -21.4, "RPBE": -16.2, "optB86b-vdW": -19.9}, "800 °C": {"r²SCAN": -6.4, "PBEsol": -8.7, "RPBE": -5.5, "optB86b-vdW": -7.8}}}, "the lowest form, in r²SCAN": {"form": "The guest is on a site of Hf, 0.11 Å from its centre. Empty site: Hf (4.6 Å from the guest).", "guest's nearest atoms' distances, Å": {"N": [2.27, 2.3, 2.3, 2.3, 2.32, 2.32]}, "guest's Bader charge, e": 1.03, "guest's Bader volume, Å³": 13.7, "guest's moment, μB": 0.0, "relaxation volume, Å³": -5.3, "atoms around the guest (x y z from it, Å)": "N -2.27 0.01 0.02; N 2.30 0.01 0.02; N 0.14 0.01 -2.30; N 0.14 -2.30 0.02; N 0.14 2.31 0.02; N 0.14 0.02 2.32; Hf -2.10 0.01 -2.20; Hf -2.10 -2.20 0.02; Hf -2.11 2.24 0.02; Hf -2.11 0.01 2.24; Hf 0.12 -2.22 -2.21; Hf 0.11 2.24 -2.21; Hf 0.11 -2.22 2.25; Hf 0.12 2.24 2.25; Hf 2.41 0.01 -2.17; Hf 2.41 -2.17 0.02; Hf 2.41 2.20 0.02; Hf 2.41 0.01 2.20"}, "the highest saddle, in r²SCAN": {"on a hop in which": "the guest moves 3.19 Å", "guest's nearest atoms' distances, Å": {"N": [1.95, 1.95]}, "guest's Bader charge, e": 0.87, "guest's Bader volume, Å³": 16.6, "guest's moment, μB": 1.4, "relaxation volume, Å³": 4.7, "atoms around the guest (x y z from it, Å)": "N 1.38 1.38 0.01; N -1.38 -1.38 0.01; Hf 1.12 1.12 -2.24; Hf -1.13 -1.13 -2.25; Hf -1.12 -1.12 2.26; Hf 1.12 1.12 2.26; N -1.16 1.15 -2.34; N 1.16 -1.16 -2.34; N -1.16 1.16 2.36; N 1.16 -1.16 2.36"}, "path": {"about": "Energies here are r²SCAN's with the quicker settings, over form A, which is the lowest with the final ones. These hops can be repeated without end, and each round advances the guest by 1.6 Å along [1 -1 0] on average.", "forms": {"A": {"energy, eV": 0.0, "form": "The guest is on a site of Hf, 0.11 Å from its centre. Empty site: Hf (4.6 Å from the guest)."}, "B": {"energy, eV": 0.25, "form": "The guest is on a site of Hf, 0.01 Å from its centre. Empty site: Hf (3.2 Å from the guest)."}}, "hops": [{"from": "B", "to": "B", "in which": "the guest moves 3.19 Å", "top, eV": 4.08}, {"from": "B", "to": "B", "in which": "an atom of Hf moves 2.97 Å", "top, eV": 3.93}]}, "run_times": ["r²SCAN relaxation of the perfect supercell, in our DFT code (128 atoms): 129 s on 16 vCPUs (AMD EPYC).", "r²SCAN single points at the full cutoff, on the fine mesh with a search for lower electronic states, and on the coarse mesh, in our DFT code (128 atoms): 49 s on one H100.", "single points in PBEsol, RPBE, optB86b-vdW, in our DFT code, 4 runs (127 to 128 atoms): 206 to 2,997 s each on 8 vCPUs (AMD EPYC).", "relaxations of a reference crystal or molecule in each functional, in our DFT code, 8 runs (1 to 2 atoms): 6 to 22 s each on 8 vCPUs (AMD EPYC).", "a search for forms and paths with the learned potential PET-OMat-S 1.0, which only proposes structures (127 atoms): 368 s on 8 vCPUs (AMD EPYC).", "a stretch of the search for the lowest path, which is many r²SCAN relaxations and elastic bands, in our DFT code, 3 runs (127 atoms): 3 to 7,160 s each on 16 vCPUs (AMD EPYC, Intel Xeon).", "r²SCAN single points at the full cutoff, on the fine mesh with a search for lower electronic states, and on the coarse mesh, in our DFT code, 5 runs (127 to 128 atoms): 830 to 1,605 s each on 32 vCPUs (AMD EPYC 9755, Intel Xeon).", "single points in HSE06, in our DFT code (127 atoms): 157 s on one H100.", "a search for single sites' forms with the learned potential PET-OMat-S 1.0, which only proposes structures, 2 runs (127 to 128 atoms): 50 to 274 s each on 4 vCPUs (Intel Xeon).", "r²SCAN relaxations of one site, in our DFT code, 2 runs (127 to 128 atoms): 121 to 437 s each on 8 vCPUs (AMD EPYC)."]}